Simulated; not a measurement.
{"formula": "Mn24Ni5", "space_group": "C2", "property": "magnetic ground state among collinear orders", "method": {"name": "r²SCAN", "program": "dft", "known_error": "On metals of V to Ni other than oxides and halides in our tests, it told rightly whether a magnet has a net moment or is an antiferromagnet in 82 of 96, made strong magnets' net moments 14% too large on average, and gave moments to 13 of 22 that have no magnetic order. Its competing phases and elements may have used any of our builds. Put on one zero, their energies agreed within 0.13 meV per atom in nine of ten, but about one magnetic run in fifty ended in another state."}, "notes": ["The moments are spins alone, and a site's is that within a sphere whose radius is about 0.4 of its atom's shortest bond.", "A label such as Mn12 counts that element's sites, in the structure's order.", "Plain r²SCAN's moments in the antiferromagnetic metals that we tested were about right where the measured ones are large, but 1 to 2 μB too high where those are about 2 μB or less. Plain r²SCAN also gives moments, small or large, to many metals that have no magnetic order.", "r²SCAN's large moments on Mn made several metals' volumes over 5% too large in our tests."], "caution": "Some of these results are doubtful; see the notes after them.", "values": {"magnetic_order": "antiferromagnetic", "kind_of_order_is_decided_in_this_method": true, "net_moment_μB_per_formula_unit": 0.0, "site_moments_μB": {"Mn12": [3.22, -3.22], "Mn11": [3.22, -3.22], "Mn5": [3.12, -3.12], "Mn4": [3.15, -3.15], "Mn6": [3.29, -3.29], "Mn3": [3.2, -3.2], "Mn1": [3.54, -3.54], "Mn2": [3.53, -3.53], "Mn10": [3.5, -3.5], "Mn7": [3.48, -3.48], "Mn9": [3.43, -3.43], "Mn8": [3.57, -3.57], "Ni3": [0.51, -0.51], "Ni2": [0.4, -0.4]}, "list_of_orders": [{"order": "the ground state's order (spins opposed in all of the Mn–Mn pairs at 2.29 Å, 2/3 at 2.47 Å, all at 2.53 Å and 2/3 at 2.61 Å)", "energy_meV_per_magnetic_atom": -384}, {"order": "spins opposed in 2/3 of the Mn–Mn pairs at 2.29 Å, 2/3 at 2.47 Å, all at 2.53 Å and 1/3 at 2.61 Å", "energy_meV_per_magnetic_atom": -326}, {"order": "spins opposed in 2/3 of the Mn–Mn pairs at 2.29 Å, none at 2.47 Å, all at 2.53 Å and 2/3 at 2.61 Å", "energy_meV_per_magnetic_atom": -284}, {"order": "spins opposed in none of the Mn–Mn pairs at 2.29 Å, none at 2.47 Å, all at 2.53 Å and all at 2.61 Å", "energy_meV_per_magnetic_atom": -273}, {"order": "parallel spins", "energy_meV_per_magnetic_atom": 0}]}, "structure": {"cell": {"a": 12.93, "b": 9.106, "c": 9.217, "beta": 134.41}, "sites": [["Mn", "4c", 0.0419, 0, 0.4022], ["Mn", "4c", 0.0474, 0.288, 0.6852], ["Mn", "4c", 0.0853, 0.7371, 0.3554], ["Mn", "4c", 0.0874, 0.9294, 0.1697], ["Mn", "4c", 0.0877, 0.3737, 1], ["Mn", "4c", 0.0879, 0.5537, 0.8066], ["Mn", "4c", 0.1391, 0.1889, 0.2834], ["Mn", "4c", 0.1407, 0.7827, 0.6765], ["Mn", "4c", 0.1424, 0.5008, 0.5934], ["Mn", "4c", 0.1496, 0.1088, 0.9982], ["Mn", "4c", 0.2166, 0.2342, 0.6236], ["Mn", "4c", 0.2204, 0.0496, 0.7996], ["Ni", "2a", 0, 0.6483, 0], ["Ni", "4c", 0.1723, 0.4686, 0.3508], ["Ni", "4c", 0.1772, 0.8262, 0.9914]], "relaxed_in": "r²SCAN", "starting_structure": "a calculated one from the Alexandria database"}, "ground_state": {"method": "r²SCAN", "program": "dft", "energy_above_hull_meV_per_atom": 149}, "notes_on_the_results": {"notes": ["By their coarse meshes of k-points, the list's energies can be several meV off.", "The crystal's relaxation began in space group I-43m with 29 atoms in the primitive cell, and didn't keep that symmetry.", "Spins are opposed in all of the Mn4–Mn4 pairs at 2.24 Å and in all of the Mn5–Mn5 pairs at 2.27 Å.", "This is the lowest state found from 95 collinear starts. The list's distances and energies, per magnetic atom, are from rougher runs with fewer k-points, on one structure close to the final one. With the two compared states relaxed and with the full k-points, this state lies 117 meV per magnetic atom below the state that parallel spins led to. Some spins of a parallel start turned over by themselves, so there is no relaxed parallel state to compare with. The list leaves out further states, from −225 up. The atoms that count as magnetic here are all of the Mn and 2/5 of the Ni.", "By our own fit to the orders' energies, the couplings compete. So a non-collinear order, which this search leaves out, is likely to be lower."]}}